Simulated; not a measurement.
{"formula": "MnFe3V2(PO4)6", "space_group": "P1", "property": "effective masses", "method": {"name": "r²SCAN+U without spin–orbit coupling or phonons, as the bare bands' conductivity masses, averaged over each edge's carriers at 300 K", "program": "The DFT code and BoltzTraP2 26.3.1"}, "notes": ["A carrier's mass is the harmonic mean over directions.", "The distance to the next band is the least at one k-point, among the states within 0.1 eV of the edge.", "A density-of-states mass is that of one band with both spins which would hold as many carriers.", "The moments are held in their order, which a real crystal may have lost at 300 K. Another order, even of nearly the same energy, can halve or double a heavy mass.", "Values are capped at 50 mₑ. A heavier mass is only rough, and the interpolation's noise can make it far too light.", "These masses can depend strongly on the U, and with the same U two codes differed by a quarter in one of our tests. Real carriers in such a crystal may hop as small polarons, which are left out.", "Coordinates of k are in the reciprocal axes of the conventional cell.", "The remaining notes are on the crystal's structure and ground state.", "In our tests on oxides, the gap in r²SCAN with a U missed measured ones by 0.5 eV on average, and was about as often too wide as too narrow.", "r²SCAN+U can choose the wrong magnetic order, or give one to a crystal that really has none.", "With a U, an order of the d orbitals can distort a crystal far more than it really does."], "caution": "Some of these results are doubtful; see the notes after them.", "structure": {"cell": {"a": 8.224, "b": 8.346, "c": 8.454, "alpha": 61.13, "beta": 62.06, "gamma": 62.22}, "sites": [["Mn", "1a", 0, 0, 0], ["Fe", "1a", 0.2168, 0.206, 0.2048], ["Fe", "1a", 0.5085, 0.4968, 0.5016], ["Fe", "1a", 0.7171, 0.7073, 0.7038], ["V", "1a", 0.3616, 0.3531, 0.3539], ["V", "1a", 0.8625, 0.8513, 0.851], ["P", "1a", 0.1122, 0.3993, 0.8061], ["P", "1a", 0.3145, 0.898, 0.5992], ["P", "1a", 0.4053, 0.8077, 0.1022], ["P", "1a", 0.6126, 0.305, 0.9039], ["P", "1a", 0.81, 0.1028, 0.4036], ["P", "1a", 0.9121, 0.6046, 0.3052], ["O", "1a", 0.0401, 0.2402, 0.8499], ["O", "1a", 0.1082, 0.9076, 0.7459], ["O", "1a", 0.1171, 0.4514, 0.2883], ["O", "1a", 0.1863, 0.3574, 0.9596], ["O", "1a", 0.2492, 0.8532, 0.026], ["O", "1a", 0.2647, 0.4168, 0.605], ["O", "1a", 0.3027, 0.1032, 0.4466], ["O", "1a", 0.3628, 0.9603, 0.1757], ["O", "1a", 0.3674, 0.7456, 0.5206], ["O", "1a", 0.4175, 0.6034, 0.2571], ["O", "1a", 0.4579, 0.2876, 0.1033], ["O", "1a", 0.4646, 0.8539, 0.6819], ["O", "1a", 0.5437, 0.347, 0.7466], ["O", "1a", 0.6044, 0.2584, 0.4222], ["O", "1a", 0.6109, 0.7936, 0.9504], ["O", "1a", 0.6867, 0.4603, 0.8627], ["O", "1a", 0.7572, 0.5318, 0.3398], ["O", "1a", 0.7706, 0.1021, 0.9176], ["O", "1a", 0.7981, 0.9468, 0.6065], ["O", "1a", 0.8441, 0.0313, 0.2561], ["O", "1a", 0.8676, 0.6706, 0.4628], ["O", "1a", 0.9268, 0.7648, 0.1035], ["O", "1a", 0.956, 0.6013, 0.7918], ["O", "1a", 0.967, 0.1789, 0.3593]], "relaxed_in": "r²SCAN+U (U = 1.7 eV on Mn, 2.5 eV on Fe and 1 eV on V)", "starting_structure": "a calculated one from the Materials Project"}, "values": {"electron_mass_mₑ": 13, "electron_masses_by_direction_mₑ": {"at 2° from [11−1]": 8.1, "at 3° from [1−11]": 10, "along [1−1−1]": "over 50"}, "electron_density_of_states_mass_mₑ": 7.1, "effective_density_of_conduction_states_at_300_K_per_cm3": 4.8e+20, "conduction_bottom_at": "zone-boundary point k = (0, 0.5, 0.5)", "distance_to_the_next_conduction_band_of_its_spin_eV": 0.02, "distance_to_the_conduction_bottom_of_the_other_spin_eV": 0.07, "hole_mass_mₑ": 21, "hole_masses_by_direction_mₑ": {"at 3° from [1−1−1]": 9.5, "at 8° from [11−1]": 35, "at 6° from [1−11]": "over 50"}, "hole_density_of_states_mass_mₑ": 9.4, "effective_density_of_valence_states_at_300_K_per_cm3": 7.2e+20, "valence_top_at": "zone-boundary point k = (0, 0.5, 0)", "distance_to_the_next_valence_band_of_its_spin_eV": 0.21, "distance_to_the_valence_top_of_the_other_spin_eV": 0.26}, "ground_state": {"method": "r²SCAN+U", "program": "dft", "energy_above_hull_meV_per_atom": 54, "magnetic_order": "ferrimagnetic"}, "notes_on_the_results": {"notes": ["Electrons, whose edge lies at the zone-boundary point k = (0, 0.5, 0.5): 8.10 mₑ at 2° from [11−1], 10.1 at 3° from [1−11] and 250 along [1−1−1], with a harmonic mean of 13.3. Their density-of-states mass, that of one band with both spins which would hold as many carriers as all their valleys do, is 7.10 mₑ. At the edge's own wavevector, the next band of its spin lies 0.10 eV higher. Among the states within 0.1 eV of the edge, that vertical distance falls to about 0.02 eV. The other spin's edge lies about 0.07 eV higher.", "Holes, whose edge lies at the zone-boundary point k = (0, 0.5, 0): 9.52 mₑ at 3° from [1−1−1], 35.2 at 8° from [11−1] and 120 at 6° from [1−11], with a harmonic mean of 21.1. Their density-of-states mass, that of one band with both spins which would hold as many carriers as all their valleys do, is 9.38 mₑ. At the edge's own wavevector, the next band of its spin lies 0.32 eV lower. Among the states within 0.1 eV of the edge, that vertical distance falls to about 0.21 eV. The other spin's edge lies about 0.26 eV lower.", "The gap of these bands, 1.49 eV, is well under HSE06's, 3.07, but HSE06 can overstate the gaps of such compounds, so either may be the nearer.", "The remaining notes are on the crystal's structure and ground state.", "The crystal's relaxation began in space group R3 with 36 atoms in the primitive cell, and didn't keep that symmetry."], "on_the_method": {"known_error": "We have no test on magnets or on bands as narrow as its electrons' and holes', whose masses depend strongly on the functional and the U, and whose real carriers often hop as small polarons."}}, "run_times": {"this_property": ["r²SCAN+U single point with band energies, 4 runs (36 atoms, 144 k-points, spin-polarised): from 2.4 min (bands at 63 k-points) to 6.0 min (bands at 320 k-points) on 16 vCPUs (AMD EPYC), summing to 19 min.", "BoltzTraP2, band interpolation and Boltzmann transport (36 atoms, 6 bands, 326 irreducible k-points): 3 s on 4 vCPUs (Intel Xeon).", "Together these used 5.1 vCPU-hours."]}}